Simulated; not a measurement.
{"material": "amorphous SiO₂/largely crystalline HfO₂ with an oxide layer of 75% Lu and 25% Sr", "family": "dipole layers between amorphous silica and largely crystalline hafnia", "design": {"dopant": "Lu", "codopant": "Sr", "share": 25}, "added_cations_1e14_per_cm2": {"Lu": 5.44, "Sr": 1.81}, "method": "Learned potentials made this structure. NEP89 quenched the two films, and PET-MAD relaxed them, and then, with every mass set to 25 u, melted the middle of the stack at 5000 K, held it at 3200 K for 4.5 ps, cooled it to 1400 K in 9 ps and then to 100 K, and relaxed it. r²SCAN at 500 eV (PAW, Γ point, dipole correction) then relaxed it for up to 12 steps, towards 0.12 eV/Å. Atoms tagged 0 stayed where the potentials put them, and those tagged 2 moved as one body. The undoped stacks' and crystalline oxides' values were calculated beforehand in the DFT code, with the same PAW files. A threshold shift is the vacuum step of a blank, which is the same stack with a layer of HfO₂, less this stack's.", "check_against_measurements": "This method missed its check: for six elements, differences between mean shifts were 0.32 V off, where 0.25 was allowed and predicting no change gives 0.44. That supports a large change's direction, and not its size. The other quantities are unchecked. No measured shift was compared for Lu. Measured with Sr alone, in other stacks: the most negative of five caps of unknown dose (Kirsch et al., Applied Physics Letters, 2008), whose shifts were 0.25 to 0.6 V in size (Sivasubramani et al., VLSI Symposium 2007).", "limits": "There is no silicon channel, gate metal or fixed charge, and the layer was put at the interface by hand. The potentials have no explicit long-range electrostatics. PET-MAD's energies favour large dipoles more than r²SCAN's do, so it probably exaggerates differences between layers. The slab's free faces can set its gap. The melt's height is fixed by an assumed volume for each oxide, which the added thickness mostly repeats.", "note": "This is one small glass. Its step scatters from glass to glass by 0.6 to 1.2 V, depending on the layer, so only the mean of many is a prediction. A state's shares are as the DFT code divides it among the atoms, and another division would give other shares.", "zero_of_the_shifts": "The blank only adds HfO₂ to HfO₂, which should shift nothing, yet its vacuum step lies 0.26 ± 0.05 V from that of the stack with no layer, for an unknown cause. So the zero of these shifts is unsure by about that much, and those from the blank were mostly more negative than the measured ones.", "threshold_shift_of_all_cells_V": {"mean": -0.418, "standard_error": 0.079, "cells": 126, "mean_from_the_stack_with_no_layer": -0.154}, "r2SCAN": {"vacuum_step_hafnia_less_silica_eV": -1.558, "slab_gap_eV": 3.318, "highest_filled_state_shares": {"O": 0.85, "Si": 0.01, "Hf": 0.01, "Lu": 0.14, "Sr": 0.0}, "lowest_empty_state_shares": {"O": 0.4, "Si": 0.0, "Hf": 0.6, "Lu": 0.0, "Sr": 0.0}, "threshold_shift_V": 0.592, "largest_force_left_eV_per_angstrom": 0.088, "dopants": {"Lu": {"effective_coordination_number": 4.72, "oxygen_bond_angstrom": 2.181, "share_of_its_oxygens_on_Si": 0.82, "share_of_its_oxygens_on_Hf": 0.27}, "Sr": {"effective_coordination_number": 5.28, "oxygen_bond_angstrom": 2.547, "share_of_its_oxygens_on_Si": 0.69, "share_of_its_oxygens_on_Hf": 0.46}}, "Si_O_Si_bridges": 36, "oxygens_on_one_Si": 24, "O_O_bonds": 0}, "HSE06_on_that_structure": {"vacuum_step_hafnia_less_silica_eV": -1.712, "slab_gap_eV": 4.409}, "structure_from_the_learned_potentials": {"cell_angstrom": [10.5, 10.5, 29.0], "elements": "O Si Si Si O O O Si O O O O O O O Si O O Si Si O O Si O O Si O O Si O Si O Si O Si O O O Si O O O O O Si Si O O O Si O O O O Si O O Si O O O O O Si O Si O Si Si Si O O O O Hf O O O Hf Hf O Hf O Hf Hf O O Hf O O O O Hf O O O O Hf Hf O O O Hf O O Hf O O O O Hf O Hf Hf O O Hf Hf Hf O O O O O O O O O Hf O O Hf Hf Hf Hf O O O O Hf O O O O O Lu Lu O O O O Sr Sr Lu Lu O O Lu O Lu O O O", "tags": "0001010110010101001110110111000101111000000100001001010101111010110001011212121111122222121211121222222211212221121212112122121111212212112221111111111111111111111", "positions_angstrom": [[7.743, 0.365, 5.547], [9.655, 6.299, 8.166], [7.18, 1.645, 6.422], [8.704, 6.296, 11.076], [1.966, 5.513, 5.749], [2.328, 3.31, 9.67], [10.245, 7.582, 7.381], [2.362, 9.193, 10.316], [3.233, 10.355, 11.024], [6.762, 8.245, 5.352], [7.498, 1.3, 8.0], [9.276, 0.177, 11.643], [8.402, 5.485, 7.515], [6.929, 0.19, 12.712], [0.429, 5.288, 8.087], [7.421, 6.727, 15.219], [3.124, 0.401, 6.773], [3.268, 7.054, 7.511], [0.366, 0.116, 11.691], [1.513, 3.673, 14.51], [7.514, 7.293, 11.375], [9.973, 4.476, 5.796], [4.081, 6.851, 11.162], [3.973, 5.526, 12.08], [5.882, 6.712, 7.34], [10.375, 8.825, 16.64], [9.704, 6.266, 12.35], [7.198, 10.166, 10.124], [1.796, 0.036, 7.643], [5.55, 1.588, 6.223], [4.544, 6.226, 8.098], [2.645, 7.63, 10.78], [3.195, 3.532, 8.19], [9.396, 6.728, 9.671], [8.929, 3.243, 10.889], [7.725, 2.13, 10.845], [9.989, 3.056, 9.614], [1.057, 1.199, 8.538], [6.973, 10.341, 8.549], [4.412, 6.795, 5.213], [4.245, 4.676, 7.716], [9.366, 8.758, 5.361], [4.045, 2.17, 8.298], [2.291, 3.864, 15.932], [7.913, 9.271, 5.942], [8.308, 4.665, 6.118], [7.144, 5.593, 5.314], [2.264, 9.379, 8.689], [2.199, 2.477, 13.655], [2.872, 6.86, 5.934], [5.365, 10.351, 8.191], [4.688, 6.428, 9.679], [7.734, 9.245, 7.59], [4.814, 8.007, 11.979], [6.051, 6.814, 5.728], [1.061, 1.501, 11.059], [7.751, 3.126, 6.092], [7.743, 0.596, 11.364], [0.794, 9.326, 10.82], [5.32, 9.928, 15.427], [7.391, 0.908, 16.41], [1.903, 3.441, 7.178], [9.788, 3.058, 12.202], [0.908, 4.65, 6.655], [3.938, 9.936, 17.739], [3.842, 9.675, 16.112], [0.64, 10.018, 6.672], [0.274, 8.526, 6.181], [4.538, 0.976, 7.341], [0.938, 2.348, 9.649], [1.712, 7.989, 5.543], [7.824, 8.292, 14.715], [6.225, 5.423, 18.957], [2.157, 5.84, 21.966], [10.104, 2.148, 19.565], [10.13, 2.345, 21.759], [8.621, 5.688, 15.378], [2.158, 9.34, 21.968], [4.38, 2.194, 19.73], [4.509, 5.939, 19.611], [3.106, 2.275, 18.092], [10.316, 5.977, 19.67], [3.516, 7.742, 19.088], [3.624, 9.339, 23.366], [6.288, 0.596, 22.264], [7.403, 2.347, 21.967], [4.876, 5.845, 21.782], [6.288, 7.594, 22.264], [0.541, 1.776, 17.832], [4.919, 0.593, 23.739], [3.896, 4.102, 19.972], [7.734, 4.096, 23.783], [9.96, 9.23, 19.648], [0.421, 4.021, 20.067], [8.79, 0.411, 19.479], [7.401, 9.346, 21.969], [2.582, 0.246, 15.932], [3.624, 2.339, 23.366], [8.88, 2.344, 23.347], [10.173, 7.595, 23.714], [7.732, 0.597, 23.782], [10.129, 5.844, 21.759], [3.622, 5.839, 23.364], [4.875, 9.345, 21.783], [0.722, 7.628, 15.995], [2.105, 0.536, 18.281], [2.476, 7.589, 23.782], [0.832, 0.474, 20.071], [2.476, 4.089, 23.782], [4.919, 7.591, 23.739], [1.044, 0.59, 22.247], [5.617, 2.58, 18.189], [2.393, 7.181, 17.437], [1.044, 4.089, 22.244], [5.987, 0.726, 20.071], [2.475, 0.589, 23.787], [7.403, 7.008, 18.631], [8.88, 5.843, 23.346], [4.002, 3.724, 16.944], [6.518, 9.438, 18.222], [10.174, 4.091, 23.715], [8.772, 7.661, 20.005], [10.171, 0.594, 23.714], [4.919, 4.093, 23.74], [8.988, 8.581, 17.528], [4.876, 2.346, 21.783], [5.926, 7.652, 20.121], [4.947, 2.422, 12.753], [4.869, 9.386, 19.53], [0.838, 7.685, 20.171], [2.158, 2.338, 21.968], [7.212, 9.418, 16.324], [1.043, 7.59, 22.244], [8.879, 9.344, 23.347], [7.229, 1.329, 18.393], [7.402, 5.845, 21.967], [1.057, 5.897, 18.102], [8.826, 5.652, 18.44], [7.734, 7.594, 23.781], [6.288, 4.095, 22.265], [10.129, 9.344, 21.759], [7.323, 3.504, 13.736], [3.402, 0.405, 19.914], [6.766, 7.218, 16.666], [9.967, 10.044, 15.696], [0.827, 0.944, 14.926], [5.392, 4.511, 13.397], [0.035, 2.98, 14.931], [3.78, 5.644, 17.563], [1.065, 5.072, 13.906], [5.05, 3.455, 15.327], [1.177, 7.357, 13.311], [10.044, 4.235, 16.944], [6.304, 1.793, 14.259], [3.198, 1.786, 11.889], [0.902, 9.249, 17.944], [3.35, 8.154, 15.896], [9.294, 4.495, 13.61], [6.326, 6.37, 14.081], [6.598, 8.381, 12.793], [8.512, 2.813, 18.579], [8.212, 4.716, 10.86], [0.976, 10.393, 13.15]]}, "structure_after_r2SCAN": {"cell_angstrom": [10.5, 10.5, 29.0], "elements": "O Si Si Si O O O Si O O O O O O O Si O O Si Si O O Si O O Si O O Si O Si O Si O Si O O O Si O O O O O Si Si O O O Si O O O O Si O O Si O O O O O Si O Si O Si Si Si O O O O Hf O O O Hf Hf O Hf O Hf Hf O O Hf O O O O Hf O O O O Hf Hf O O O Hf O O Hf O O O O Hf O Hf Hf O O Hf Hf Hf O O O O O O O O O Hf O O Hf Hf Hf Hf O O O O Hf O O O O O Lu Lu O O O O Sr Sr Lu Lu O O Lu O Lu O O O", "tags": "0001010110010101001110110111000101111000000100001001010101111010110001011212121111122222121211121222222211212221121212112122121111212212112221111111111111111111111", "positions_angstrom": [[7.743, 0.365, 5.547], [9.655, 6.299, 8.166], [7.18, 1.645, 6.422], [8.551, 6.348, 10.941], [1.966, 5.513, 5.749], [2.332, 3.331, 9.662], [10.245, 7.582, 7.381], [2.381, 9.281, 10.317], [3.245, 10.484, 10.957], [6.762, 8.245, 5.352], [7.498, 1.3, 8.0], [9.293, 0.276, 11.571], [8.402, 5.485, 7.515], [6.953, 0.339, 12.648], [0.429, 5.288, 8.087], [7.558, 7.015, 15.055], [3.124, 0.401, 6.773], [3.268, 7.054, 7.511], [0.378, 0.247, 11.704], [1.6, 3.965, 14.306], [7.291, 7.283, 11.127], [9.973, 4.476, 5.796], [4.068, 6.936, 11.137], [3.99, 5.596, 12.02], [5.882, 6.712, 7.34], [10.555, 9.116, 16.472], [9.468, 6.401, 12.267], [7.21, 10.189, 10.127], [1.796, 0.036, 7.643], [5.55, 1.588, 6.223], [4.544, 6.226, 8.098], [2.627, 7.713, 10.777], [3.195, 3.532, 8.19], [9.403, 6.809, 9.642], [8.906, 3.336, 10.743], [7.719, 2.205, 10.728], [9.972, 3.074, 9.486], [1.057, 1.199, 8.538], [6.973, 10.341, 8.549], [4.412, 6.795, 5.213], [4.245, 4.676, 7.716], [9.366, 8.758, 5.361], [4.045, 2.17, 8.298], [2.414, 4.236, 15.703], [7.913, 9.271, 5.942], [8.308, 4.665, 6.118], [7.144, 5.593, 5.314], [2.264, 9.379, 8.689], [2.236, 2.706, 13.5], [2.872, 6.86, 5.934], [5.365, 10.351, 8.191], [4.672, 6.493, 9.664], [7.734, 9.245, 7.59], [4.772, 8.117, 11.949], [6.051, 6.814, 5.728], [1.057, 1.603, 11.043], [7.751, 3.126, 6.092], [7.765, 0.701, 11.3], [0.833, 9.421, 10.892], [5.539, 10.351, 15.224], [7.578, 1.266, 16.197], [1.903, 3.441, 7.178], [9.787, 3.237, 12.046], [0.908, 4.65, 6.655], [4.207, 10.377, 17.545], [4.086, 10.069, 15.928], [0.64, 10.018, 6.672], [0.274, 8.526, 6.181], [4.538, 0.976, 7.341], [0.919, 2.383, 9.606], [1.712, 7.989, 5.543], [7.981, 8.54, 14.474], [6.404, 5.803, 18.759], [2.339, 6.233, 21.756], [10.3, 2.507, 19.315], [10.312, 2.738, 21.549], [8.743, 5.96, 15.234], [2.34, 9.734, 21.758], [4.569, 2.568, 19.526], [4.697, 6.32, 19.398], [3.236, 2.656, 17.936], [10.515, 6.358, 19.464], [3.725, 8.14, 18.859], [3.806, 9.732, 23.156], [6.47, 0.99, 22.054], [7.585, 2.741, 21.757], [5.058, 6.239, 21.572], [6.47, 7.987, 22.054], [0.722, 2.075, 17.574], [5.101, 0.986, 23.529], [4.084, 4.484, 19.754], [7.916, 4.49, 23.573], [10.145, 9.598, 19.46], [0.608, 4.396, 19.832], [8.994, 0.782, 19.24], [7.583, 9.739, 21.759], [2.778, 0.596, 15.765], [3.806, 2.732, 23.156], [9.062, 2.738, 23.137], [10.355, 7.988, 23.504], [7.914, 0.99, 23.572], [10.311, 6.237, 21.549], [3.805, 6.233, 23.154], [5.057, 9.738, 21.573], [0.932, 8.002, 15.742], [2.318, 0.877, 18.093], [2.658, 7.982, 23.572], [1.03, 0.856, 19.864], [2.658, 4.483, 23.572], [5.101, 7.984, 23.529], [1.226, 0.983, 22.037], [5.78, 2.931, 17.975], [2.625, 7.552, 17.217], [1.226, 4.483, 22.034], [6.194, 1.108, 19.862], [2.657, 0.982, 23.577], [7.606, 7.388, 18.454], [9.062, 6.237, 23.136], [4.104, 4.065, 16.758], [6.786, 9.81, 17.993], [10.356, 4.484, 23.505], [8.95, 8.048, 19.848], [10.353, 0.987, 23.504], [5.101, 4.486, 23.53], [9.208, 8.797, 17.381], [5.058, 2.74, 21.573], [6.117, 8.04, 19.921], [4.99, 2.6, 12.633], [5.108, 9.774, 19.304], [1.034, 8.083, 19.966], [2.34, 2.731, 21.758], [7.582, 9.759, 16.105], [1.225, 7.984, 22.034], [9.062, 9.737, 23.137], [7.411, 1.698, 18.158], [7.585, 6.238, 21.757], [1.221, 6.326, 17.883], [9.0, 6.004, 18.295], [7.916, 7.987, 23.571], [6.47, 4.488, 22.055], [10.311, 9.737, 21.549], [7.383, 3.658, 13.606], [3.608, 0.77, 19.722], [6.962, 7.596, 16.49], [9.93, 10.331, 15.61], [0.92, 1.254, 14.9], [5.498, 4.693, 13.276], [0.135, 3.277, 14.81], [3.947, 5.998, 17.361], [1.105, 5.317, 13.646], [5.133, 3.667, 15.181], [0.979, 7.606, 13.06], [10.236, 4.654, 16.764], [6.324, 1.927, 14.152], [3.258, 1.996, 11.725], [1.09, 9.612, 17.72], [3.618, 8.543, 15.753], [9.299, 4.623, 13.512], [6.427, 6.595, 13.972], [6.618, 8.505, 12.61], [8.706, 3.176, 18.35], [8.139, 4.77, 10.631], [0.917, 10.569, 13.189]]}, "run_times": ["melt and quench of 2 cells with the learned potential PET-MAD, 64 runs (163 atoms): 2,035 to 5,457 s each on 4 vCPUs (AMD EPYC, Intel Xeon).", "r²SCAN relaxation, 127 runs (163 atoms): 138 to 1,285 s each on 16 vCPUs (AMD EPYC, Intel Xeon).", "HSE06 single point, 4 runs (163 atoms): 678 to 1,212 s each on 16 vCPUs (Intel Xeon)."]}